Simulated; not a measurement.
{"formula": "NiMnO(BO3)", "space_group": "Pc", "property": "band gap", "method": {"name": "HSE06, without phonons or spin–orbit coupling", "program": "dft", "known_error": "In our tests on 44 magnetic insulators of 3d metals, HSE06 missed the measured gap, mostly an edge of absorption, by 0.7 eV on average, and was usually too wide."}, "notes": ["Whether the gap is direct is judged in the zone of the magnetic cell, which is twice as large as the crystal's primitive cell and folds its bands.", "The remaining notes are on the crystal's structure and ground state.", "r²SCAN+U can choose the wrong magnetic order, or give one to a crystal that really has none."], "structure": {"cell": {"a": 3.145, "b": 9.246, "c": 9.207, "beta": 92.96}, "sites": [["Ni", "2a", 0, 0.0518, 0], ["Ni", "2a", 0.0139, 0.3165, 0.5122], ["Mn", "2a", 0.5036, 0.4465, 0.784], ["Mn", "2a", 0.5066, 0.1802, 0.2734], ["B", "2a", 0.0348, 0.3711, 0.0535], ["B", "2a", 0.5128, 0.1297, 0.7361], ["O", "2a", 0.0646, 0.4981, 0.1332], ["O", "2a", 0.0682, 0.2403, 0.1222], ["O", "2a", 0.4836, 0.1233, 0.8806], ["O", "2a", 0.5033, 0.3702, 0.3727], ["O", "2a", 0.5252, 0.2634, 0.6637], ["O", "2a", 0.5284, 0.0031, 0.6536], ["O", "2a", 0.9716, 0.3806, 0.9065], ["O", "2a", 0.9755, 0.135, 0.3966]], "relaxed_in": "r²SCAN+U (U = 2.4 eV on Ni and 1.7 eV on Mn)", "starting_structure": "a guess, made by putting other elements into another crystal's structure, and relaxing or resizing it with learned potentials"}, "values": {"band_gap_eV": 2.02, "gap_type": "indirect", "least_direct_gap_eV": 2.35, "sizes_of_the_largest_moments_within_atomic_spheres_μB": {"Mn": 3.32, "Ni": 1.71, "O": 0.1}}, "ground_state": {"method": "r²SCAN+U", "program": "dft", "energy_above_hull_meV_per_atom": 8, "band_gap_eV": 0.7, "magnetic_order": "antiferromagnetic"}, "run_times": {"this_property": ["HSE06 single point with band energies (56 atoms, 24 k-points, bands at 6 k-points, spin-polarised): 3.4 min on 32 vCPUs (AMD EPYC)."]}}